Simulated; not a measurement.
{"formula": "SnNb2Te4", "space_group": "P2_1/c", "property": "one free layer's structure and bands, and the energy to peel it off the crystal", "method": {"name": "r²SCAN+rVV10, with HSE06 for the gap that is marked so", "program": "dft", "known_error": "In our tests its exfoliation energies lay within the wide scatter of measurements for three crystals and 35% under the one measurement for a fourth, the gaps of 11 monolayers were on average a fifth narrower than tunnelling spectra give on a substrate (which itself narrows them), and the ionisation energies of three dichalcogenides were within 0.15 eV of the usual values on a substrate, so that with the narrow gaps their affinities came out 0.4 to 0.6 eV too large, while wide-gap BN's ionisation energy was 1.5 eV too small. Those tests were all without HSE06."}, "notes": ["X lies along the layer's a, and Y along its b.", "The layer's other figures leave out spin–orbit coupling.", "The shortest contact between the crystal's layers is Te–Te.", "The layer was relaxed with about 14 Å of vacuum between its images, keeping its symmetry, and wasn't tested for distortions or unstable vibrations. Its cell is converged to about 0.3% by its stress, with any steps made between relaxations in fixed cells.", "The space group and the ground state are the bulk crystal's, as are the sizes of the errors in the later notes, though their warnings about the method hold for the layer too."], "caution": "Some of these results are doubtful; see the notes after them.", "structure": {"free_layer": {"layer_group_in_its_standard_setting": "pbam", "cell": {"a": 6.735, "b": 8.126, "gamma": 90.0}, "columns": ["element", "x", "y", "height_Å"], "atoms": [["Sn", 0.0, 0.0, 0.0], ["Sn", 0.5, 0.5, 0.0], ["Nb", 0.1078, 0.6547, 0.0], ["Nb", 0.3922, 0.1547, 0.0], ["Nb", 0.6078, 0.8453, 0.0], ["Nb", 0.8922, 0.3453, 0.0], ["Te", 0.201, 0.3781, -1.891], ["Te", 0.299, 0.8781, -1.891], ["Te", 0.701, 0.1219, -1.891], ["Te", 0.799, 0.6219, -1.891], ["Te", 0.201, 0.3781, 1.891], ["Te", 0.299, 0.8781, 1.891], ["Te", 0.701, 0.1219, 1.891], ["Te", 0.799, 0.6219, 1.891]], "relaxed_in": "r²SCAN+rVV10"}, "bulk_crystal": {"cell": {"a": 6.737, "b": 8.142, "c": 15.115, "beta": 108.74}, "sites": [["Sn", "4e", 0.2503, 0.1257, 0.2511], ["Nb", "4e", 0.1421, 0.0289, 0.7496], ["Nb", "4e", 0.3581, 0.7198, 0.7501], ["Te", "4e", 0.0456, 0.2495, 0.3825], ["Te", "4e", 0.1434, 0.7459, 0.3818], ["Te", "4e", 0.356, 0.5036, 0.1175], ["Te", "4e", 0.4528, 0.0041, 0.1186]], "relaxed_in": "r²SCAN+rVV10", "starting_structure": "a guess, made by putting other elements into another crystal's structure, and relaxing or resizing it with learned potentials"}}, "values": {"exfoliation_energy_meV_per_Å2": 19.2, "exfoliation_energy_meV_per_atom": 75, "layer_band_gap_eV": 0.37, "layer_gap_is_direct": null, "layer_least_direct_gap_eV": 0.42, "layer_least_direct_gap_at": "Γ", "layer_band_gap_hse06_eV": 0.58, "layer_band_gap_with_spin_orbit_eV": 0.36, "layer_ionisation_energy_eV": 4.74, "layer_electron_affinity_eV": 4.37, "layer_magnetic_order": "none", "layer_thickness_between_outermost_nuclei_Å": 3.78, "layer_strain_when_freed_percent": {"least": -0.2, "greatest": 0.0}, "layer_spacing_in_the_crystal_Å": 7.16, "shortest_contact_between_layers_Å": 3.84}, "ground_state": {"method": "r²SCAN+rVV10", "program": "dft", "energy_above_hull_meV_per_atom": 0, "magnetic_order": "none"}, "notes_on_the_results": {"notes": ["The layer's gap comes out indirect, with its valence top at Γ and its conduction bottom at a point 0.3 of the way from Γ to Y, but by under 0.1 eV, too little for the method to settle.", "In HSE06, by the DFT code, at the same positions and without spin–orbit coupling, the layer's gap is 0.58 eV, direct or nearly so. The crystal's gap in HSE06 is 0.15 eV.", "In the DFT code's r²SCAN+rVV10, the layer's gap is 0.36 eV with spin–orbit coupling and 0.37 eV without. The gaps alone don't show whether it has inverted the bands.", "The remaining notes are on the crystal's structure and ground state.", "The ground state's bands, in r²SCAN+rVV10, touch or overlap only slightly, and that functional can close a real gap."]}, "run_times": {"this_property": ["r²SCAN+rVV10 single point, 8 runs: from 19 s (14 atoms, 63 k-points, cell with vacuum) to 6.5 min (28 atoms, 315 k-points) on 16 vCPUs, summing to 17 min.", "r²SCAN+rVV10 single point, 2 runs (14 atoms, cell with vacuum): 22 s (12 k-points) and 24 s (20 k-points) on 4 vCPUs (AMD EPYC).", "r²SCAN+rVV10 relaxation in a fixed cell, 4 runs (14 atoms, 63 k-points, cell with vacuum): from 24 s to 38 s (both of those: 4 steps) on 16 vCPUs, summing to 1.9 min.", "r²SCAN+rVV10 single point with band energies, 4 runs (14 atoms, 20 k-points, cell with vacuum): from 12 s (bands at 11 k-points) to 29 s (bands at 48 k-points) on 16 vCPUs, summing to 91 s.", "HSE06 single point with band energies, 4 runs: from 18 s (14 atoms, 8 k-points, bands at 2 k-points, cell with vacuum) to 65 s (28 atoms, 18 k-points, bands at 7 k-points) on 32 vCPUs (AMD EPYC), summing to 2.9 min.", "HSE06 single point, 2 runs: 24 s (14 atoms, 8 k-points, cell with vacuum) and 40 s (28 atoms, 18 k-points) on 32 vCPUs.", "r²SCAN+rVV10+SOC single point with band energies, 2 runs (14 atoms, 12 k-points, cell with vacuum): 32 s (with a search for the band edges over many further k-points) and 61 s (bands at 12 k-points) on 16 vCPUs.", "Together these used 8.0 vCPU-hours."]}}